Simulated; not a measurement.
{"formula": "Cd(CH4N2S)2(SCN)2·2H2O", "space_group": "P-1", "property": "Seebeck coefficient against doping and temperature", "of": {"carriers": "holes"}, "method": {"name": "Boltzmann equation at a constant relaxation time, on r²SCAN's bands with spin–orbit coupling and without rVV10", "program": "The DFT code and BoltzTraP2 26.3.1", "known_error": "In our only tests with gaps over 1 eV in r²SCAN, on three oxides and TiCoSb, whose gaps reach 2.2 eV, it fell short of all 14 measured coefficients, typically by a third. Our checks add no k-points between the lines that a note describes, so a value can occasionally be off by several times what they show, above all where many bands cross near an edge, as in a supercell."}, "notes": ["Each mass is that of one parabolic band with as many holes and the same conductivity or Seebeck coefficient.", "The values without an axis are for grains of all orientations side by side. In so low a symmetry the axes are the conductivity's principal ones, which are found anew at each doping and temperature.", "While one sign of carrier conducts, the coefficient depends on how the relaxation time changes with energy, and not on its length. The second set of values has scattering in proportion to the density of states, which in doped crystals missed measurements by more, nearly always falling short, and sometimes had the wrong sign.", "The highest power factor is sought among the dopings of 10¹⁷ to 10²¹ per cm³ that give the coefficient the carriers' own sign, and leave the Fermi level within 0.5 eV of the gap.", "Doping only moves the Fermi level in the static crystal's bands, which is crude at 10²¹ per cm³. Phonon drag and polarons are left out, and whether the crystal can be so doped or so heated isn't calculated.", "The remaining notes are on the crystal's structure and ground state.", "The gap in r²SCAN+rVV10 is typically 20 to 30% too narrow, by our tests."], "caution": "Some of these results are doubtful; see the notes after them.", "structure": {"cell": {"a": 5.76, "b": 7.15, "c": 8.66, "alpha": 75.14, "beta": 77.95, "gamma": 89.74}, "sites": [["Cd", "1a", 0, 0, 0], ["C", "2i", 0.0767, 0.2039, 0.5646], ["C", "2i", 0.4949, 0.2272, 0.0258], ["O", "2i", 0.3088, 0.5721, 0.6831], ["N", "2i", 0.1527, 0.8458, 0.4002], ["N", "2i", 0.1701, 0.3281, 0.4224], ["N", "2i", 0.3062, 0.1471, 0.0765], ["H", "2i", 0.0651, 0.3797, 0.3423], ["H", "2i", 0.2255, 0.9452, 0.2947], ["H", "2i", 0.2567, 0.7861, 0.4793], ["H", "2i", 0.2858, 0.593, 0.7922], ["H", "2i", 0.3061, 0.4312, 0.6999], ["H", "2i", 0.3475, 0.3639, 0.39], ["S", "2i", 0.2424, 0.6621, 0.0414], ["S", "2i", 0.2591, 0.1133, 0.6981]], "relaxed_in": "r²SCAN+rVV10", "starting_structure": "a measured one from the Crystallography Open Database"}, "values": {"net_doping_per_cm3": [1e+18, 1e+19, 1e+20, 1e+21], "seebeck_coefficient_microvolt_per_K": {"300 K": [695, 496, 299, 103], "600 K": [733, 534, 335, 129], "900 K": [755, 556, 357, 153]}, "seebeck_coefficient_with_scattering_by_density_of_states_microvolt_per_K": {"300 K": [654, 455, 258, 66], "600 K": [710, 512, 313, 110], "900 K": [738, 540, 341, 138]}, "seebeck_coefficient_by_axis_microvolt_per_K": {"best conducting": {"300 K": [694, 495, 298, 106], "600 K": [735, 536, 337, 132], "900 K": [753, 554, 355, 150]}, "second": {"300 K": [691, 493, 294, 94], "600 K": [726, 528, 328, 121], "900 K": [750, 551, 352, 149]}, "third": {"300 K": [714, 515, 316, 110], "600 K": [741, 542, 343, 134], "900 K": [779, 580, 382, 182]}}, "conductivity_over_relaxation_time_1e18_per_ohm_m_s": {"300 K": [0.0041, 0.041, 0.4, 3.0], "600 K": [0.0022, 0.022, 0.22, 1.8], "900 K": [0.0015, 0.015, 0.15, 1.2]}, "conductivity_over_relaxation_time_by_axis_1e18_per_ohm_m_s": {"best conducting": {"300 K": [0.0074, 0.073, 0.71, 5.5], "600 K": [0.0041, 0.041, 0.4, 3.3], "900 K": [0.0027, 0.027, 0.27, 2.3]}, "second": {"300 K": [0.0037, 0.037, 0.36, 2.7], "600 K": [0.002, 0.02, 0.19, 1.5], "900 K": [0.0013, 0.013, 0.13, 1.0]}, "third": {"300 K": [0.0012, 0.012, 0.12, 0.97], "600 K": [0.0007, 0.007, 0.069, 0.57], "900 K": [0.00051, 0.005, 0.05, 0.43]}}, "fermi_level_below_the_valence_band_top_eV": {"300 K": [-0.16, -0.1, -0.04, 0.04], "600 K": [-0.37, -0.25, -0.13, 0.0], "900 K": [-0.59, -0.42, -0.24, -0.04]}, "conductivity_mass_in_electron_masses": {"300 K": [6.9, 6.9, 7.1, 9.3], "600 K": [13, 13, 13, 16], "900 K": [19, 19, 19, 23]}, "seebeck_mass_in_electron_masses": {"300 K": [4.8, 4.8, 4.7, 3.7], "600 K": [3.2, 3.2, 3.1, 2.5], "900 K": [2.5, 2.5, 2.5, 2.1]}, "highest_power_factor_over_relaxation_time_1e10_W_per_m_K2_s": {"300 K": 4.8, "600 K": 3.8, "900 K": 3.2}, "doping_at_that_power_factor_per_cm3": {"300 K": 4e+20, "600 K": 4e+20, "900 K": 6e+20}, "seebeck_coefficient_at_that_power_factor_microvolt_per_K": {"300 K": 188, "600 K": 204, "900 K": 202}, "gap_of_these_bands_eV": 3.95}, "ground_state": {"method": "r²SCAN+rVV10", "program": "dft", "energy_above_hull_meV_per_atom": 88, "magnetic_order": "none"}, "notes_on_the_results": {"notes": ["The holes are so heavy that they may hop rather than move in bands, which the calculation assumes.", "The bands have a gap of 3.95 eV, against a gap of 3.95 eV without spin–orbit coupling.", "Within 0.3 eV of their top, the valence bands have maxima at the zone-boundary point k = (0, 0.5, 0.5) (one valley). Here k is in the reciprocal axes of the conventional cell. Valleys with a barrier of under 15 meV between them count as one. Where two bands cross, the interpolation can make the crossing look like a valley.", "The sums count the calculated bands' states within 1.2 eV of the band edges, with BoltzTraP2's limit on the Fermi function's argument (fd._FD_XMAX) set to 60. For the second set, our script finds the mean squared velocity at each energy in bins of 0.005 meV, on up to eight randomly shifted k-meshes.", "BoltzTraP2 interpolated the bands from 756 k-points that symmetry leaves distinct, and misses further points near the edges by about 1 meV. The crystal's lattice planes lie up to 8.2 Å apart, so each k-point near a band edge was put on a line of 16 across the zone, at right angles to those planes. As a check, the sums were repeated with lines of half as many, and with a Fourier series that is smoother from one line to the next, each time with other random shifts. That changes the given tables of Seebeck coefficients and conductivities by 1% or less, with a coefficient's size taken as at least 86 μV/K and at most 500.", "The remaining notes are on the crystal's structure and ground state.", "Its volume ends 5% smaller than in the measured structure from which it began. The calculation leaves out thermal and zero-point expansion."]}, "run_times": {"this_property": ["r²SCAN single point, 2 runs (29 atoms): 7 s (36 k-points) and 13 s (128 k-points) on 16 vCPUs (AMD EPYC).", "r²SCAN single point with band energies, 4 runs (29 atoms, 36 k-points): from 8 s (bands at 45 k-points) to 11 s (bands at 71 k-points) on 16 vCPUs (AMD EPYC), summing to 38 s.", "r²SCAN+SOC single point with band energies, 2 runs (29 atoms, 36 k-points): 33 s (bands at 68 k-points) and 73 s (bands at 191 k-points) on 16 vCPUs (AMD EPYC).", "r²SCAN+SOC single point with band energies, 3 runs (29 atoms, 36 k-points, bands at 181 k-points): 1.9 to 4.1 min each on 16 vCPUs (Intel Xeon), summing to 8.4 min.", "BoltzTraP2, band interpolation and Boltzmann transport, 3 runs (29 atoms, 14 bands): from 37 s (380 irreducible k-points) to 53 s (756 irreducible k-points) on 4 vCPUs (AMD EPYC), summing to 2.1 min.", "BoltzTraP2, band interpolation and search for valleys (29 atoms, 14 bands, 219 irreducible k-points): 2 s on 4 vCPUs (Intel Xeon).", "Together these used 3.1 vCPU-hours."]}}